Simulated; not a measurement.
{"formula": "RbCoZrS3", "space_group": "P2_1/m", "property": "magnetic ordering temperature, exchange couplings and magnons", "method": {"name": "r²SCAN linear response, with a classical Monte Carlo", "program": "The DFT code and UppASD 6.0.2", "known_error": "On insulators it came within a fifth of the measured ordering temperature for 10 of 16 in our first test, but within a quarter for only 3 of 11 in a second, where it gave 0.5 to 5 times the measured one."}, "notes": ["These values belong to the calculated collinear order, which may well not be the real one, and another order would have others.", "The spins are turned slightly, with all the electrons free to relax, and the energy is mapped on E = −Σ J e·e over pairs of unit vectors, so a positive J favours parallel spins.", "The response is on a k-mesh of 120 points, with 132 empty bands and a smearing of 0.05 eV.", "The model leaves out anisotropy, which can hold a collinear order against a small gain.", "The Curie–Weiss temperature is much rougher than an ordering temperature, and can have the wrong sign where couplings compete.", "A coupling's neighbours are the number of such pairs that an atom of its first site has, on average.", "With the same couplings, quantum spins S would have mean-field and Curie–Weiss temperatures (S + 1)/S times as large as these classical ones.", "The remaining notes are on the crystal's structure and ground state.", "r²SCAN's large moments can open a gap in a chalcogenide or pnictide of Fe, Co or Ni that is really a metal, as FeSe is, though a real gap may also be over twice as wide.", "r²SCAN can choose the wrong magnetic order, or give one to a crystal that really has none."], "caution": "Some of these results are doubtful; see the notes after them.", "structure": {"cell": {"a": 8.825, "b": 3.722, "c": 9.377, "beta": 113.52}, "sites": [["Rb", "2e", 0.2262, 0.25, 0.2491], ["Co", "2e", 0.0806, 0.25, 0.6063], ["Zr", "2e", 0.6871, 0.25, 0.1627], ["S", "2e", 0.1231, 0.25, 0.8623], ["S", "2e", 0.5268, 0.25, 0.8542], ["S", "2e", 0.7954, 0.25, 0.4562]], "relaxed_in": "r²SCAN", "starting_structure": "a calculated one from the Alexandria database"}, "values": {"neel_temperature_K": null, "mean_field_temperature_K": null, "curie_weiss_temperature_K": -326, "model_keeps_the_order": false, "magnon_bandwidth_meV": null, "mean_spins_with_what_they_induce_μB": {"Co": 1.8}, "chief_couplings": [{"pair": "Co–Co", "distance_Å": 2.68, "neighbours": 2, "spins": "opposed", "J_meV": -35.0}, {"pair": "Co–Co", "distance_Å": 3.72, "neighbours": 2, "spins": "parallel", "J_meV": -8.9}, {"pair": "Co–Co", "distance_Å": 5.91, "neighbours": 2, "spins": "opposed", "J_meV": 2.1}, {"pair": "Co–Co", "distance_Å": 8.27, "neighbours": 2, "spins": "opposed", "J_meV": -0.03}, {"pair": "Co–Co", "distance_Å": 8.32, "neighbours": 2, "spins": "opposed", "J_meV": -0.22}]}, "ground_state": {"method": "r²SCAN", "program": "dft", "energy_above_hull_meV_per_atom": 0, "magnetic_order": "antiferromagnetic"}, "notes_on_the_results": {"notes": ["In this calculation it is an insulator.", "All of one atom's couplings add up to: Co +49.1 meV. In such a sum each counts as positive where it favours this order. The model fades them out between 7 and 14 Å, and each sum is of the faded ones, though the chief couplings are given whole. In the model, parallel spins lie 67 meV per spin above this order, with the structure held.", "Cooled in UppASD, the model ends in a spiral or canted state, 1.5 meV per spin below this order. That gain is 5.7% of the cooled state's energy. In that state the Co–Co pairs at 2.68 Å that are opposed in this order have a mean cosine of −0.77, and the Co–Co pairs at 3.72 Å that are parallel in this order have a mean cosine of +0.17.", "In a classical Monte Carlo (UppASD) the cooled state orders at 9.8 K, against 202 K in mean field. Since that state isn't the collinear order that was calculated, neither of its temperatures is given as a value. Couplings from small turns may not hold so far from the calculated order, so they suggest only that turning some spins would lower it. Its couplings of over a twentieth of the strongest join the spins only into chains. The Monte Carlo's figure then rests on what little holds the order together, and on the shape of the sample that was simulated, so it isn't given as a value. Whether and where the real crystal orders would also depend on quantum fluctuations and on the anisotropy, which is left out.", "The remaining notes are on the crystal's structure and ground state.", "Against the structure on which the magnetic orders were first compared, the lowest one's relaxation shifts atoms by up to 0.10 Å."]}, "run_times": {"this_property": ["r²SCAN single point (12 atoms, 63 k-points, spin-polarised, light settings): 22 s on 4 vCPUs (Intel Xeon).", "r²SCAN single point with exchange couplings (12 atoms, 120 k-points, spin-polarised): 4.5 min on 16 vCPUs (AMD EPYC).", "UppASD, classical Heisenberg Monte Carlo temperature scan with the model's ground state (2 spins and 76 couplings per cell, supercells of some thousands of spins): 41 s on 16 vCPUs (Intel Xeon).", "Together these used 85 vCPU-minutes."]}}